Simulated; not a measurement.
{"formula": "Ba3CuRu2O9", "space_group": "C2/m", "property": "Bader charges", "method": {"name": "r²SCAN+U (U = 3 eV on Cu), with Bader's analysis of the density", "program": "our DFT code", "known_error": "In our tests on over 100 crystals, our DFT code's and VASP's mean charges of an element differed by 0.01 e in the median, and by about 0.3 e at most, in perchlorates, where our DFT code's match a calculation with all the electrons."}, "notes": ["Sites are numbered by element in the order of the structure's list, and are given only where an element's atoms differ by 0.05 e or more.", "A Bader charge is not an oxidation state: in a salt it's usually smaller, and in an alloy it also counts how the atoms share the space.", "Our own script averages the atoms' charges, and gives any maximum of the density on a bond between two like atoms of a non-metal or metalloid to those atoms.", "The remaining notes are on the crystal's structure and ground state.", "r²SCAN+U can choose the wrong magnetic order, or give one to a crystal that really has none.", "Where Cu is beyond divalent, the gap and the moments can be false: r²SCAN with a U gave both to LaCuO₃, whose films are paramagnetic metals (Wang et al., arXiv:2504.07369, 2025).", "With a U, an order of the d orbitals can distort a crystal far more than it really does."], "caution": "The crystal's structure or ground state is in some doubt; see the notes after the results.", "values": {"mean_charges_e": {"Ba": 1.6, "Cu": 1.3, "Ru": 2.06, "O": -1.14}, "charges_of_unlike_sites_e": {"O1": -1.19, "O2": -1.14, "O3": -1.11, "O4": -1.14}, "mean_basin_volumes_Å3": {"Ba": 20.7, "Cu": 8.8, "Ru": 9.8, "O": 11.8}}, "structure": {"cell": {"a": 10.049, "b": 5.594, "c": 7, "beta": 93.11}, "sites": [["Ba", "2a", 0, 0, 0], ["Ba", "4i", 0.3322, 0, 0.6627], ["Cu", "2c", 0, 0, 0.5], ["Ru", "4i", 0.3373, 0, 0.1684], ["O", "2b", 0, 0.5, 0], ["O", "4e", 0.25, 0.25, 0], ["O", "4i", 0.1873, 0, 0.3175], ["O", "8j", 0.079, 0.2535, 0.6738]], "relaxed_in": "r²SCAN+U (U = 3 eV on Cu)", "starting_structure": "a calculated one from the Alexandria database"}, "ground_state": {"method": "r²SCAN+U", "program": "our DFT code", "energy_above_hull_meV_per_atom": 14, "magnetic_order": "antiferromagnetic"}, "notes_on_the_results": {"notes": ["The remaining notes are on the crystal's structure and ground state.", "The crystal's relaxation began in space group P-3m1 with 15 atoms in the primitive cell, and didn't keep that symmetry.", "The crystal lies 14 meV per atom above another structure of this formula, one from the Materials Project in space group P2_1/m.", "The crystal has moments on Ru, which has no U, and in our tests on such compounds the gap in r²SCAN+U was typically a third of HSE06's.", "The ground state leaves out spin–orbit coupling, which is strong on Ru, and can change or remove the moments, and with them the order and any gap."]}, "run_times": {"this_property": ["Our DFT code, r²SCAN+U single point with Bader charges (30 atoms, 120 k-points, spin-polarised): 45 s on 16 vCPUs (AMD EPYC)."]}}